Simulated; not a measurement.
{"formula": "KNi3(PO4)(P2O7)", "space_group": "P2_1/c", "property": "band gap", "method": {"name": "HSE06, without phonons or spin–orbit coupling", "program": "dft", "known_error": "In our tests on 44 magnetic insulators of 3d metals, HSE06 missed the measured gap, mostly an edge of absorption, by 0.7 eV on average, and was usually too wide."}, "notes": ["Excitations within a partly filled d shell can absorb light far below this gap.", "Coordinates of k are in the reciprocal axes of the conventional cell.", "The remaining notes are on the crystal's structure and ground state.", "r²SCAN+U can choose the wrong magnetic order, or give one to a crystal that really has none."], "caution": "The crystal's structure or ground state is in some doubt; see the notes after the results.", "values": {"band_gap_eV": 5.41, "gap_type": "indirect", "valence_top_at": "zone-boundary point k = (0, 0.5, 0)", "conduction_bottom_at": "zone-boundary point k = (0.5, 0, 0)", "least_direct_gap_eV": 5.44, "least_direct_gap_at": "zone-boundary point k = (0, 0.5, 0)", "sizes_of_the_largest_moments_within_atomic_spheres_μB": {"Ni": 1.76}}, "structure": {"cell": {"a": 9.865, "b": 9.395, "c": 10.065, "beta": 119.95}, "sites": [["K", "4e", 0.0836, 0.2365, 0.0824], ["Ni", "4e", 0.2376, 0.6287, 0.8765], ["Ni", "4e", 0.4051, 0.1311, 0.8975], ["Ni", "4e", 0.4148, 0.6311, 0.2361], ["P", "4e", 0.0979, 0.5597, 0.2474], ["P", "4e", 0.2699, 0.5741, 0.5774], ["P", "4e", 0.3969, 0.1623, 0.5687], ["O", "4e", 0.0438, 0.5242, 0.8613], ["O", "4e", 0.0857, 0.7194, 0.2335], ["O", "4e", 0.1262, 0.52, 0.4188], ["O", "4e", 0.2407, 0.5212, 0.7009], ["O", "4e", 0.2483, 0.5085, 0.25], ["O", "4e", 0.2664, 0.2286, 0.4234], ["O", "4e", 0.2706, 0.7364, 0.5635], ["O", "4e", 0.3914, 0.5003, 0.0654], ["O", "4e", 0.4025, 0.2247, 0.715], ["O", "4e", 0.4177, 0.5036, 0.5845], ["O", "4e", 0.4475, 0.7295, 0.916]], "relaxed_in": "r²SCAN+U (U = 2.4 eV on Ni)", "starting_structure": "a measured one from the Crystallography Open Database"}, "ground_state": {"method": "r²SCAN+U", "program": "dft", "energy_above_hull_meV_per_atom": 0, "band_gap_eV": 4.14, "magnetic_order": "antiferromagnetic", "kind_of_order_is_decided_in_this_method": false}, "notes_on_the_results": {"notes": ["The remaining notes are on the crystal's structure and ground state.", "The magnetic order is undecided, since the lowest states are too close to rank with confidence.", "The gap depends on the order: in r²SCAN+U and on the same k-points, another state, with a net moment of 2.0 μB per formula unit, has a gap that is 0.15 eV narrower."]}, "run_times": {"this_property": ["HSE06 single point with band energies (72 atoms, 6 k-points, bands at 6 k-points, spin-polarised): 1.9 min on 32 vCPUs (AMD EPYC)."]}}